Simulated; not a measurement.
{"formula": "CaPd4ZnSn2", "space_group": "R-3m", "property": "Bader charges", "method": {"name": "r²SCAN, with Bader's analysis of the density", "program": "our DFT code", "known_error": "In our tests on over 100 crystals, our DFT code's and VASP's mean charges of an element differed by 0.01 e in the median, and by about 0.3 e at most, in perchlorates, where our DFT code's match a calculation with all the electrons."}, "notes": ["Sites are numbered by element in the order of the structure's list, and are given only where an element's atoms differ by 0.05 e or more.", "A Bader charge is not an oxidation state: in a salt it's usually smaller, and in an alloy it also counts how the atoms share the space.", "Our own script averages the atoms' charges, and gives any maximum of the density on a bond between two like atoms of a non-metal or metalloid to those atoms.", "Electrons between the atoms, as in an electride, count as an atom's unless the density has a maximum there.", "The values leave out spin–orbit coupling."], "structure": {"cell": {"a": 4.532, "c": 24.696}, "sites": [["Ca", "3a", 0, 0, 0], ["Pd", "6c", 0, 0, 0.1327], ["Pd", "6c", 0, 0, 0.3993], ["Zn", "3b", 0, 0, 0.5], ["Sn", "6c", 0, 0, 0.2456]], "relaxed_in": "r²SCAN", "starting_structure": "a calculated one from the Alexandria database"}, "values": {"mean_charges_e": {"Ca": 1.41, "Pd": -0.67, "Zn": 0.53, "Sn": 0.38}, "charges_of_unlike_sites_e": {"Pd1": -0.5, "Pd2": -0.84}, "mean_basin_volumes_Å3": {"Ca": 13.4, "Pd": 20.3, "Zn": 11.6, "Sn": 20.2}}, "ground_state": {"method": "r²SCAN", "program": "our DFT code", "energy_above_hull_meV_per_atom": 61, "magnetic_order": "none"}, "run_times": {"this_property": ["Our DFT code, r²SCAN single point with Bader charges (8 atoms, 722 k-points): 27 s on 4 vCPUs (AMD EPYC)."]}}